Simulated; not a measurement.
{"formula": "LaRh6Ge4", "space_group": "P-6m2", "property": "phonon-limited electrical resistivity", "method": {"name": "Harmonic phonons and their coupling to the electrons by linear response in r²SCAN, without spin–orbit coupling, and then the Boltzmann equation, whose result our own script scales to the converged plasma energy", "program": "dft", "known_error": "In our tests it gave 0.35 to 1.6 times the measured resistivities of 37 compounds, and typically 0.85 times."}, "notes": ["The mesh of phonons stands for a supercell 12 Å wide. The electrons' smearing of 0.4 eV, with which the phonons were calculated, can hide a weak charge-density wave. For the sums over the Fermi surface, the phonons and their coupling were interpolated onto a much denser mesh.", "The resistivity that is given without an axis is the inverse of the conductivity's mean over directions, the mean free path is a mean too, and the plasma energy a root mean square.", "In our tests on 20 superconductors, λ in r²SCAN was typically 1.5 times the value inferred from experiment."], "caution": "Some of these results are doubtful; see the notes after them.", "structure": {"cell": {"a": 7.175, "c": 3.883}, "sites": [["La", "1a", 0, 0, 0], ["Rh", "3j", 0.5329, 0.4671, 0], ["Rh", "3k", 0.2013, 0.7987, 0.5], ["Ge", "1c", "1/3", "2/3", 0], ["Ge", "3k", 0.7999, 0.2001, 0.5]], "relaxed_in": "r²SCAN", "starting_structure": "a calculated one from the Materials Project"}, "values": {"resistivity_300K_microohm_cm": 28, "resistivity_by_axis_300K_microohm_cm": {"a": 31, "c": 23}, "resistivity_rise_300K_percent_per_K": 0.36, "resistivity_77K_microohm_cm": 4.2, "resistivity_of_8nm_wire_along_best_of_three_axes_300K_microohm_cm": 44, "current_weighted_mean_free_path_300K_nm": 9.3, "drude_lifetime_300K_fs": 18, "electronic_thermal_conductivity_by_wiedemann_franz_300K_W_per_m_K": 26, "plasma_energy_eV": 3.1, "plasma_energy_by_axis_eV": {"a": 2.9, "c": 3.6}, "root_mean_square_fermi_speed_1e6_m_per_s": 0.41, "states_of_both_spins_at_fermi_level_per_eV_per_atom": 0.36, "electron_phonon_coupling_lambda": 0.25, "transport_electron_phonon_coupling": 0.25, "phonon_energy_below_which_half_of_the_transport_coupling_lies_meV": 18, "phonon_energy_below_which_half_of_the_resistivity_at_77K_lies_meV": 16}, "ground_state": {"method": "r²SCAN", "program": "dft", "energy_above_hull_meV_per_atom": 0, "magnetic_order": "none"}, "notes_on_the_results": {"notes": ["In μΩ cm, the resistivity is 1207 times the transport coupling, λ_tr, over the square of the plasma energy in eV, times 0.96 for how fully 300 K excites the phonons, and times 0.96 for the rest: the current favours the states that scatter least, and the bands change within kT of the Fermi level. The rise with temperature and the value at 77 K are by Ziman's formula, which at 77 K lay 10 to 80% above the full Boltzmann equation in our tests.", "The wire is a square one along c, the best of three directions at right angles, whose walls scatter every electron diffusely. Wires in other directions may differ: in our two tests on cubic metals, they gave up to 7% more in NiAl, and about twice as much in ReO₃.", "The mean free path isn't scaled to the converged plasma energy, and its convergence with the mesh for the Fermi surface wasn't checked. With an eighth of the points on the mesh for the Fermi surface, the resistivity comes out 3% lower, and changes by up to 4% along single directions, and the wire's differs by 7%. The full mesh's density of states is within 3% of the converged one. The phonons' own mesh wasn't refined. At q = (0, 0, 0.5) and q = (0.5, 0, 0.5) in the reciprocal axes of the cell that is given, where a distortion would double the primitive cell, the phonons are merely interpolated, so an instability there could be missed."]}, "run_times": {"this_property": ["r²SCAN single point, 2 runs (11 atoms): 10 s (96 k-points) and 47 s (637 k-points) on 4 vCPUs (Intel Xeon).", "r²SCAN relaxation (11 atoms, 270 k-points, 2 steps): 17 s on 4 vCPUs (AMD EPYC 9R45).", "r²SCAN DFPT electron–phonon coupling with its ground state, Boltzmann resistivity and Eliashberg equations (11 atoms, 324 k-points, 12-point q-mesh, 6,144-point fine k- and q-mesh): 62 min on 60 vCPUs (Intel Xeon).", "Together these used 62 vCPU-hours."]}}